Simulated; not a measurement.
{"formula": "Cs3La3UTe8", "space_group": "R-3m", "property": "Bader charges", "method": {"name": "r²SCAN+rVV10, with Bader's analysis of the density", "program": "our DFT code", "known_error": "In our tests on over 100 crystals, our DFT code's and VASP's mean charges of an element differed by 0.01 e in the median, and by about 0.3 e at most, in perchlorates, where our DFT code's match a calculation with all the electrons."}, "notes": ["Sites are numbered by element in the order of the structure's list, and are given only where an element's atoms differ by 0.05 e or more.", "A Bader charge is not an oxidation state: in a salt it's usually smaller, and in an alloy it also counts how the atoms share the space.", "Our own script averages the atoms' charges, and gives any maximum of the density on a bond between two like atoms of a non-metal or metalloid to those atoms.", "The values leave out spin–orbit coupling.", "The remaining notes are on the crystal's structure and ground state.", "A partly filled 5f shell has several states in r²SCAN, and a calculation can end in one that is up to 0.1 eV per atom above the lowest, with another gap and another ranking of the magnetic orders.", "The ground state's moments on uranium are the spins alone, without the orbital moments that spin–orbit coupling brings. The real moments on uranium, and their order, may be quite different, or they may vanish.", "With moments on an open 5f shell, the gap in r²SCAN+rVV10 was typically one to two thirds of HSE06's in our tests, both without spin–orbit coupling, which may narrow them.", "With spin–orbit coupling a gap in r²SCAN+rVV10 is usually too narrow, so it needn't be nearer the real one than the gap without.", "r²SCAN+rVV10 can choose the wrong magnetic order, or give one to a crystal that really has none."], "caution": "The crystal's structure or ground state is in some doubt; see the notes after the results.", "values": {"mean_charges_e": {"Cs": 0.78, "La": 1.76, "U": 1.82, "Te": -1.18}, "charges_of_unlike_sites_e": {"Te1": -1.25, "Te2": -1.15}, "mean_basin_volumes_Å3": {"Cs": 41.0, "La": 23.9, "U": 23.3, "Te": 52.1}}, "structure": {"cell": {"a": 9.295, "c": 26.954}, "sites": [["Cs", "9d", 0.5, 0, 0.5], ["La", "9e", 0.5, 0, 0], ["U", "3a", 0, 0, 0], ["Te", "6c", 0, 0, 0.2671], ["Te", "18h", 0.1601, 0.8399, 0.0639]], "relaxed_in": "r²SCAN+rVV10", "starting_structure": "a calculated one from the Alexandria database"}, "ground_state": {"method": "r²SCAN+rVV10", "program": "our DFT code", "energy_above_hull_meV_per_atom": 33, "magnetic_order": "ferromagnetic", "kind_of_order_is_decided_in_this_method": false}, "notes_on_the_results": {"notes": ["The basins leave out 6% of the cell, where the density is under 0.001 electrons per bohr³.", "The remaining notes are on the crystal's structure and ground state.", "A distortion to a lower symmetry shifts atoms by up to 0.03 Å, which is averaged out in the structure that is given."]}, "run_times": {"this_property": ["Our DFT code, r²SCAN+rVV10 single point with Bader charges (15 atoms, 60 k-points, spin-polarised): 11 min on 16 vCPUs (Intel Xeon)."]}}